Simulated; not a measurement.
{"formula": "CsBiGeS4", "space_group": "P2_1/c", "property": "relaxed structure and ground state", "method": {"name": "r²SCAN0", "program": "dft", "in_general": "The crystal is relaxed with density functional theory in a plane-wave PAW code, using r²SCAN0, a hybrid of r²SCAN with a quarter of exact exchange, with spin. DFT starts from a learned potential's guess (PET-MAD or PET-OMat) where that lies near the starting structure, and from the starting structure too where the guess goes far. A few collinear magnetic orders are tried wherever a moment survives, and the relaxation keeps the starting symmetry unless such an order lowers it. All this is at 0 K, for perfectly ordered crystals, without zero-point energy, spin–orbit coupling, a Hubbard U or long-range dispersion forces. Here r²SCAN relaxes each crystal first and searches its magnetic orders. r²SCAN0 then relaxes it again on a coarser k-mesh, and its energy is corrected to the usual mesh by the change that r²SCAN shows between the two. In HSE06, where we tested it, that leaves an error of about 2 meV per atom in an insulator, and up to 20 in a metal. Where both functionals give a crystal no moments and a gap of over 0.15 eV, and r²SCAN shows that the coarser mesh displaces its structure, that is corrected in the same way.", "caveats": ["Here k is in the reciprocal axes of the conventional cell. r²SCAN0 is meant for wide gaps. In our tests, those that it put under 5 eV were 0.8 eV too wide on average.", "Spin–orbit coupling, which is left out, may narrow this gap. In our tests on 266 insulators with bismuth, pooled over methods from PBE and r²SCAN to hybrids and G₀W₀, it took 0.45 eV off the gap in the median, and up to 1.7."]}, "values": {"volume_Å3_per_atom": 29.85, "density_g_per_cm3": 4.31, "formation_energy_eV_per_atom": -0.788, "band_gap_eV": 3.8, "least_direct_gap_eV": 3.89, "magnetic_order": "none"}, "structure": {"cell": {"a": 6.627, "b": 7.035, "c": 19.214, "beta": 111.11}, "sites": [["Cs", "4e", 0.2246, 0.2434, 0.466], ["Bi", "4e", 0.3174, 0.6769, 0.2766], ["Ge", "4e", 0.1236, 0.2212, 0.6613], ["S", "4e", 0.1567, 0.164, 0.7792], ["S", "4e", 0.2196, 0.7398, 0.4051], ["S", "4e", 0.2865, 0.5233, 0.1361], ["S", "4e", 0.3039, 0.0227, 0.1506]], "relaxed_in": "r²SCAN0", "starting_structure": "a measured one from the Crystallography Open Database", "before_relaxation": {"space_group": "P2_1/c", "cell": {"a": 6.547, "b": 6.928, "c": 18.888, "beta": 110.17}, "sites": [["Cs", "4e", 0.2272, 0.2452, 0.4649], ["Bi", "4e", 0.3212, 0.6867, 0.2776], ["Ge", "4e", 0.1243, 0.2187, 0.6595], ["S", "4e", 0.1519, 0.1623, 0.779], ["S", "4e", 0.2212, 0.7455, 0.409], ["S", "4e", 0.2991, 0.5276, 0.1351], ["S", "4e", 0.3047, 0.0183, 0.148]]}}, "measured": ["Measured at 153 K: a = 6.547 Å, b = 6.928 Å, c = 18.888 Å and β = 110.17° (Yao et al., Inorganic Chemistry, 2002; COD 4319065). The relaxed volume is 3.9% larger. In the measured cell, the relaxed fractional coordinates put every atom within 0.10 Å of its measured place."], "notes_on_the_results": {"notes": ["Relaxed CsBiGeS₄: space group P2_1/c, 28 atoms in the primitive cell, 29.85 Å³ per atom, 4.31 g/cm³", "Neighbours: Cs has 8 S at 3.51 to 3.94 Å [1 more S at 4.48 Å]. Bi has 6 S at 2.63 to 3.41 Å [1 more S at 3.53 Å]. Ge has 4 S at 2.18 to 2.23 Å [GeS₄ tetrahedron, angles 102 to 118°]. S1 has 1 Ge at 2.23 Å, 2 Bi at 2.63 and 3.14 Å and 1 Cs at 3.51 Å. S2 has 1 Ge at 2.19 Å, 1 Bi at 2.80 Å (Ge–S–Bi 92°) and 3 Cs (1 at 3.63, 1 at 3.68 and 1 at 3.73 Å). S3 has 1 Ge at 2.18 Å, 1 Bi at 2.85 Å (Ge–S–Bi 88°) and 2 Cs at 3.60 and 3.66 Å. S4 has 1 Ge at 2.21 Å, 2 Bi at 2.63 and 3.41 Å and 2 Cs at 3.77 and 3.94 Å. The shortest Bi–Ge distance is 3.51 Å.", "Formation energy: −0.788 eV per atom, from bcc Cs (space group Im-3m), rhombohedral Bi (space group R-3m), Ge (space group Fd-3m) and orthorhombic S₈ (space group Fddd).", "Magnetism: no moments.", "r²SCAN had relaxed the crystal to 29.72 Å³ per atom.", "Band gap (r²SCAN0): 3.80 eV, indirect, from a point near k = (0.28, 0.16, 0.11) to the zone-boundary point k = (0.5, 0, −1). At their nearest, the two edges' k-points lie 0.26 Å⁻¹ apart. The least direct gap is 3.89 eV, at the zone-boundary point k = (0.5, 0, −1). Spin–orbit coupling, which is left out, may narrow this gap. In our tests on 266 insulators with bismuth, pooled over methods from PBE and r²SCAN to hybrids and G₀W₀, it took 0.45 eV off the gap in the median, and up to 1.7. On this structure r²SCAN's gap is 2.45 eV, and its least direct gap is 2.53 eV. Here k is in the reciprocal axes of the conventional cell. r²SCAN0 is meant for wide gaps. In our tests, those that it put under 5 eV were 0.8 eV too wide on average."]}, "run_times": {"this_calculation": ["r²SCAN single point, 3 runs (28 atoms): from 11 s (12 k-points, spin-polarised) to 19 s (60 k-points) on 16 vCPUs, summing to 44 s.", "r²SCAN single point (28 atoms, 9 k-points): 13 s on 4 vCPUs (Intel Xeon).", "r²SCAN relaxation (28 atoms, 12 k-points, 9 steps): 24 s on 16 vCPUs (Intel Xeon).", "r²SCAN0 relaxation (28 atoms, 9 k-points, 7 steps): 58 s on 32 vCPUs (AMD EPYC).", "r²SCAN single point with band energies, 3 runs (28 atoms, 12 k-points): from 18 s (bands at 26 k-points) to 35 s (bands at 23 k-points) on 16 vCPUs (AMD EPYC), summing to 76 s.", "r²SCAN0 single point with band energies (28 atoms, 12 k-points, bands at 3 k-points): 41 s on 32 vCPUs (AMD EPYC).", "Together these used 92 vCPU-minutes."]}}